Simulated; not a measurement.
{"formula": "Ni2RuIr2", "space_group": "Immm", "property": "magnetic ground state among collinear orders", "method": {"name": "r²SCAN", "program": "dft", "known_error": "On metals of V to Ni other than oxides and halides in our tests, it told rightly whether a magnet has a net moment or is an antiferromagnet in 82 of 96, made strong magnets' net moments 14% too large on average, and gave moments to 13 of 22 that have no magnetic order. Its competing phases and elements may have used any of our builds. Put on one zero, their energies agreed within 0.13 meV per atom in nine of ten, but about one magnetic run in fifty ended in another state."}, "notes": ["The moments are spins alone, and a site's is that within a sphere whose radius is about 0.4 of its atom's shortest bond.", "The values with spin–orbit coupling rest on a further run, with no atom moved and the spins started along c. All the others leave it out.", "Moments that are too large can reverse the polarisation's sign, as they do in iron.", "In our tests r²SCAN made most magnetic metals' net moments too large, a few by over half. A weak moment can be several times too large, and even a large one may not be real."], "caution": "Some of these results are doubtful; see the notes after them.", "values": {"magnetic_order": "ferromagnetic", "kind_of_order_is_decided_in_this_method": true, "net_moment_μB_per_formula_unit": 1.35, "magnetisation_T": 0.25, "site_moments_μB": {"Ni": 0.55, "Ru": -0.04, "Ir": 0.18}, "spin_polarisation_at_fermi_level_percent": -27, "with_spin_orbit": {"sizes_of_spin_moments_μB": {"Ni": 0.49, "Ir": 0.15}, "net_spin_moment_μB_per_formula_unit": 1.19}, "without_it_on_the_same_k_points": {"sizes_of_spin_moments_μB": {"Ni": 0.55, "Ir": 0.17}, "net_spin_moment_μB_per_formula_unit": 1.32}, "list_of_orders": [{"order": "parallel spins", "energy_meV_per_magnetic_atom": 0}, {"order": "spins opposed in half of the Ni–Ni pairs at 2.59 Å and none at 5.24 Å (0.4 μB on Ni)", "energy_meV_per_magnetic_atom": 7.8}, {"order": "spins opposed in none of the Ni–Ni pairs at 2.59 Å and all at 5.24 Å", "energy_meV_per_magnetic_atom": 8.9}, {"order": "spins opposed in 1/4 of the Ni–Ni pairs at 2.59 Å and all at 5.24 Å (0.3 μB on Ni)", "energy_meV_per_magnetic_atom": 9.8}, {"order": "spins opposed in all of the Ni–Ni pairs at 2.59 Å and none at 5.24 Å (0.2 μB on Ni)", "energy_meV_per_magnetic_atom": 14.4}]}, "structure": {"cell": {"a": 2.664, "b": 3.703, "c": 12.927}, "sites": [["Ni", "4i", 0, 0, 0.2028], ["Ru", "2a", 0, 0, 0], ["Ir", "4i", 0, 0, 0.3955]], "relaxed_in": "r²SCAN", "starting_structure": "a calculated one from the Alexandria database"}, "ground_state": {"method": "r²SCAN", "program": "dft", "energy_above_hull_meV_per_atom": 59}, "notes_on_the_results": {"notes": ["By their coarse meshes of k-points, the list's energies can be several meV off.", "The polarisation is averaged over about 0.1 eV, and is negative since it favours the minority spin.", "This is the lowest state found from 12 collinear starts. The list's distances and energies, per Ni, are from rougher runs with fewer k-points, on the structure relaxed from parallel spins. With the two compared states relaxed and with the full k-points, the best other state lies 8.5 meV per Ni higher. The list leaves out further states, from +10.8 up."]}}